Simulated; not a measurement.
{"formula": "Cs3FeF6", "space_group": "Fm-3m", "property": "magnetic ground state among collinear orders", "method": {"name": "r²SCAN+U (U = 2.5 eV on Fe)", "program": "dft", "known_error": "On oxides and halides with a U in our tests, it told rightly whether a magnet has a net moment or is an antiferromagnet in 158 of 184, missed measured ordered moments by 0.3 μB on average, and gave an order to 10 of 11 that really have none. Its competing phases and elements may have used any of our builds. Put on one zero, their energies agreed within 0.13 meV per atom in nine of ten, but about one magnetic run in fifty ended in another state."}, "notes": ["The moments are spins alone, and a site's is that within a sphere whose radius is about 0.4 of its atom's shortest bond.", "In our tests on five chlorides and bromides, the gap in r²SCAN with a U was up to 1.5 eV too narrow. We have tested no fluoride, whose gap may be several eV too narrow."], "caution": "Some of these results are doubtful; see the notes after them.", "values": {"magnetic_order": "antiferromagnetic", "kind_of_order_is_decided_in_this_method": true, "net_moment_μB_per_formula_unit": 0.0, "site_moments_μB": {"Fe": [4.09, -4.09], "F": [0.09, -0.09]}, "list_of_orders": [{"order": "the ground state's order (spins opposed in half of the Fe–Fe pairs at 6.70 Å)", "energy_meV_per_magnetic_atom": -0.5}, {"order": "parallel spins", "energy_meV_per_magnetic_atom": 0}, {"order": "spins opposed in 2/3 of the Fe–Fe pairs at 6.70 Å", "energy_meV_per_magnetic_atom": 0.0}, {"order": "no moments", "energy_meV_per_magnetic_atom": 3509}]}, "structure": {"cell": {"a": 9.478}, "sites": [["Cs", "4a", 0, 0, 0], ["Cs", "8c", 0.25, 0.25, 0.25], ["Fe", "4b", 0.5, 0.5, 0.5], ["F", "24e", 0.2948, 0, 0]], "relaxed_in": "r²SCAN+U (U = 2.5 eV on Fe)", "starting_structure": "a calculated one from the Open Quantum Materials Database"}, "ground_state": {"method": "r²SCAN+U", "program": "dft", "energy_above_hull_meV_per_atom": 6}, "notes_on_the_results": {"notes": ["By their coarse meshes of k-points, the list's energies can be several meV off.", "The lowest orders that were compared lie within 1 meV per magnetic atom of each other, so in this method the crystal would order only below about 10 K, if at all, unless other pairs of spins couple more strongly.", "The crystal lies 6 meV per atom above another structure of this formula, one built by analogy with a form of Na₃FeF₆, in space group P2_1/c.", "Spins are opposed in half of the Fe–Fe pairs at 6.70 Å and in all at 9.48 Å. The spins form alternating (111) layers, 5.5 Å apart. With its spins parallel, the net moment is 5.00 μB per formula unit, which counts the spin outside the spheres too.", "This is the lowest state found from four collinear starts. The list's distances and energies, per Fe, are from rougher runs with fewer k-points, on the structure relaxed from parallel spins. With the full k-points, and relaxed only where that promised a gain, this state lies 0.5 meV per Fe below parallel spins. Relaxing this order promised next to no gain, so its structure is the one to which the parallel start relaxed. In the list, the state at +3509 is a metal."]}}